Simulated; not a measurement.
{"formula": "BaHf(PO4)2", "space_group": "C2/m", "property": "infrared spectrum", "method": {"name": "r²SCAN, from the harmonic vibrations at Γ and the Born charges", "program": "dft", "known_error": "In our tests of r²SCAN on 200 measured infrared and Raman lines of 41 crystals, half of the frequencies were within 1.6% and nine in ten within 7%, soft ones worst, but no intensity was compared with a measurement."}, "notes": ["By symmetry, the optical modes are 9Ag + 6Bg, seen in Raman spectra alone; and 7Au + 11Bu, seen in infrared spectra alone.", "The lines are at their harmonic, transverse frequencies. Stability away from Γ wasn't calculated. Only some are described one by one, mostly the strongest. Intensities are areas, averaged over directions and for a mole of the formula as it's written. A relative one has the largest as 100, and is null where symmetry forbids the line. Brackets give the direction of the field that is absorbed. Only the main shares of the kinetic energy are given. A line with no motion named may still stretch bonds.", "The values leave out spin–orbit coupling.", "The remaining notes are on the crystal's structure and ground state.", "The gap in r²SCAN is typically 20 to 30% too narrow, by our tests."], "structure": {"cell": {"a": 8.556, "b": 5.311, "c": 7.891, "beta": 93.41}, "sites": [["Ba", "2a", 0, 0, 0], ["Hf", "2c", 0, 0, 0.5], ["P", "4i", 0.3632, 0, 0.7193], ["O", "4i", 0.2277, 0, 0.5836], ["O", "4i", 0.3131, 0, 0.8996], ["O", "8j", 0.0356, 0.2636, 0.3112]], "relaxed_in": "r²SCAN", "starting_structure": "a calculated one from the Materials Project"}, "values": {"infrared_active_lines": 18, "strongest_line_cm-1": 955, "its_intensity_km_per_mol": 2929, "total_intensity_km_per_mol": 10744, "highest_polar_longitudinal_frequency_cm-1": 1195, "lines": [{"frequency_cm-1": 46, "symmetry": "Au (∥ b)", "relative_intensity": 2, "raman_active": false, "kinetic_energy": "Ba 60%, O 26%"}, {"frequency_cm-1": 214, "symmetry": "Bu (⊥ b)", "relative_intensity": 21, "raman_active": false, "kinetic_energy": "Hf 47%, O 42%"}, {"frequency_cm-1": 230, "symmetry": "Au (∥ b)", "relative_intensity": 19, "raman_active": false, "kinetic_energy": "O 63%, Hf 32%"}, {"frequency_cm-1": 309, "symmetry": "Bu (⊥ b)", "relative_intensity": 16, "raman_active": false, "kinetic_energy": "O 50%, Hf 41%"}, {"frequency_cm-1": 524, "symmetry": "Bu (⊥ b)", "relative_intensity": 10, "raman_active": false, "kinetic_energy": "O 69%, P 31%", "motion": "bends PO₄ groups"}, {"frequency_cm-1": 955, "symmetry": "Au (∥ b)", "relative_intensity": 100, "raman_active": false, "kinetic_energy": "O 60%, P 40%", "motion": "stretches P–O antisymmetrically"}, {"frequency_cm-1": 974, "symmetry": "Bu (⊥ b)", "relative_intensity": 63, "raman_active": false, "kinetic_energy": "O 73%, P 27%", "motion": "stretches P–O antisymmetrically"}, {"frequency_cm-1": 1034, "symmetry": "Bu (⊥ b)", "relative_intensity": 45, "raman_active": false, "kinetic_energy": "O 90%", "motion": "stretches P–O"}, {"frequency_cm-1": 1104, "symmetry": "Bu (⊥ b)", "relative_intensity": 61, "raman_active": false, "kinetic_energy": "O 57%, P 43%", "motion": "stretches P–O antisymmetrically"}, {"frequency_cm-1": 1197, "symmetry": "Ag", "relative_intensity": null, "raman_active": true, "kinetic_energy": "O 59%, P 41%", "motion": "stretches P–O antisymmetrically"}], "all_absorbing_lines_cm-1": [46, 56, 95, 117, 155, 193, 214, 230, 309, 392, 420, 524, 578, 623, 955, 974, 1034, 1104], "their_relative_intensities": [2, 1, 1, 5, 2, 1, 21, 19, 16, 2, 5, 10, 2, 10, 100, 63, 45, 61]}, "ground_state": {"method": "r²SCAN", "program": "dft", "energy_above_hull_meV_per_atom": 0, "magnetic_order": "none"}, "notes_on_the_results": {"notes": ["The Born charges, as means over directions and each element's atoms, are 2.71 for Ba, 5.23 for Hf, 3.89 for P and −1.96 for O."]}, "run_times": {"this_property": ["r²SCAN DFPT Γ-point phonons, permittivity and Born charges with their ground state (12 atoms, 48 k-points): 4.1 min on 16 vCPUs (AMD EPYC)."]}}